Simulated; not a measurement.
{"formula": "LaIn", "space_group": "P4/mmm", "property": "optical response and colour of a metal", "method": {"name": "r²SCAN", "program": "dft", "known_error": "In our tests on 21 metals, its reflectance near 633 nm missed the measured one by 4 percentage points in the median, but by 19 to 28 in copper, TiN and AuAl₂, and in an earlier test by 38 in VN."}, "notes": ["The spectrum is that of independent particles, without local fields or spin–orbit coupling. The free electrons' damping isn't calculated, but taken as 0.1 eV. The transitions between bands are smeared by 0.1 eV, and their lifetimes, which would smooth peaks and dips, are left out.", "A reflectance is a flat surface's at normal incidence, and the colour is that of its mirror reflection in daylight. They and ε are means over polarisations. The film is free-standing and has that mean ε, and the sunlight is AM1.5G. The sphere is far smaller than the wavelength, and a value for a range is a mean over photon energy.", "r²SCAN misplaces the f levels of La, so the transitions from or to them are unreliable.", "The lowest plasmon is taken as the first energy at which ε₁ rises through zero with an ε₂ under 2, or under 5 if that zero is sharp. The strongest peak of energy loss can lie far higher. Over 8 eV ε₁ often grazes zero, so the plasmon can be many eV wide, and another zero could have counted. Its energy hasn't been tested against measurement."], "caution": "The crystal's structure or ground state is in some doubt; see the notes after the results.", "values": {"unscreened_plasma_energy_of_free_electrons_eV": 3.59, "least_unscreened_plasma_energy_over_polarisations_eV": 2.93, "polarisation_of_plasmon_and_onset": "across c", "lowest_plasmon_eV": 11.58, "interband_onset_eV": null, "reflectance_percent": {"450 nm": 58, "550 nm": 60, "633 nm": 60, "650 nm": 60}, "permittivity_at_633_nm": {"ε1": -4.0, "ε2": 24}, "interband_ε2": {"0.5 eV": 59, "0.75 eV": 42, "1 eV": 28, "1.25 eV": 21, "1.5 eV": 19, "2 eV": 23, "3 eV": 9.1, "5 eV": 7.3}, "plasmonic_quality_−ε1/ε2_at_633_nm": 0.17, "colour_CIELAB": {"L*": 82, "a*": -2, "b*": 2, "C*": 3}, "sunlight_absorbed_by_an_opaque_piece_percent": 41, "daylight_through_a_10_nm_film_percent": 21, "width_of_hyperbolic_range_eV": 0.0, "absorption_of_a_small_sphere_in_water_um2_per_um3": {"400 to 700 nm": 19, "700 to 1350 nm": 5.8}, "mean_interband_ε2_from_800_to_2500_nm": 32}, "structure": {"cell": {"a": 3.688, "c": 4.506}, "sites": [["La", "1a", 0, 0, 0], ["In", "1d", 0.5, 0.5, 0.5]], "relaxed_in": "r²SCAN", "starting_structure": "a calculated one from the Alexandria database"}, "ground_state": {"method": "r²SCAN", "program": "dft", "energy_above_hull_meV_per_atom": 21, "magnetic_order": "none"}, "notes_on_the_results": {"notes": ["The free electrons' plasma energy is 3.59 eV (3.9 across c and 2.9 along c). The plasmon is given for light polarised across c, where the crystal conducts best. That polarisation's ε₁ first rises through zero at 1.31 eV, but with an ε₂ of 19 that is too damped to count as a plasmon. The lowest zero that is sharp, or has little loss, is the plasmon at 11.58 eV.", "Up to 8 eV, the mean ε₂ of the transitions between bands has local peaks of 29 at 1.8 eV and 8.7 at 4.8 eV. For light polarised across c, the ε₂ of the transitions between bands is already over 1 at 0.3 eV, the lowest energy that is looked at, so no onset is given. A clear window, in which it stays under 1 just above the plasmon, is looked for only where the plasmon lies under 5 eV.", "Between 0.5 and 5 eV, a small sphere of it in water absorbs with its most prominent peak at 4.16 eV, where its cross-section for each volume is 58 μm² per μm³ and ε is −3.1 + 7.3i for the polarisation that absorbs most. The sphere's plasmon needs ε₁ near −3.5 and a small ε₂.", "From 4.09 eV to 5.32 eV, ε₁ is negative for one polarisation and positive for another, and that is the widest of several such stretches. But to count as hyperbolic it has to be larger in size than ε₂ in both, and no such range is 0.05 eV wide. Within that stretch it comes nearest at 4.73 eV, where ε is −3.0 + 8.9i across c and 2.7 + 8.1i along c.", "The remaining notes are on the crystal's structure and ground state.", "The crystal lies 21 meV per atom above another structure of this formula, one from our own calculations in space group I4/mmm."]}, "run_times": {"this_property": ["r²SCAN single point with independent-particle optics (2 atoms, 972 k-points, 486-point k-mesh for the optics, 43 bands, k·p interpolation between the k-points): 13 s on 4 vCPUs (AMD EPYC)."]}}